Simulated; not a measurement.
{"formula": "Sr2OBr2", "space_group": "Ibam", "property": "spin–orbit splittings at the band edges", "method": {"name": "r²SCAN with spin–orbit coupling", "program": "dft", "known_error": "In our tests on 11 semiconductors with no atom heavier than tellurium, r²SCAN's split-off energies were typically 5% under the measured ones (in Carrier and Wei, arXiv:cond-mat/0403409), while its gaps are usually too narrow, and its spin splittings have had only one test against measurement (Sakano et al., arXiv:1205.3005)."}, "notes": ["The bands, and so the gap, were made self-consistent with spin–orbit coupling, with no atom moved.", "The crystal has an inversion, which with time reversal keeps every level twofold, so no band's spins are split.", "Coordinates of k are in the reciprocal axes of the conventional cell.", "The remaining notes are on the crystal's structure and ground state.", "The gap in r²SCAN+rVV10 is typically 20 to 30% too narrow, by our tests."], "values": {"r²SCAN_gap_without_the_coupling_eV": 4.01, "r²SCAN_gap_with_the_coupling_eV": 4.01, "valence_top_at": "zone-boundary point k = (0, 1, 0)", "conduction_bottom_at": "Γ", "valence_spin_splitting_meV": 0, "valence_spin_splitting_coefficient_α_eV_Å": 0, "conduction_spin_splitting_meV": 0, "conduction_spin_splitting_coefficient_α_eV_Å": 0}, "structure": {"cell": {"a": 7.07, "b": 12.084, "c": 6.296}, "sites": [["Sr", "8j", 0.187, 0.0946, 0], ["O", "4a", 0, 0, 0.25], ["Br", "8j", 0.1401, 0.3511, 0]], "relaxed_in": "r²SCAN+rVV10", "starting_structure": "a calculated one, made by putting other elements into a structure from the Materials Project or the Crystallography Open Database and relaxing it with the learned potential PET-OMat"}, "ground_state": {"method": "r²SCAN+rVV10", "program": "dft", "energy_above_hull_meV_per_atom": 17, "magnetic_order": "none"}, "notes_on_the_results": {"notes": ["Without the coupling, neither edge is a threefold level that lies clear of the other bands, so no split-off energy is given."]}, "run_times": {"this_property": ["r²SCAN single point, 2 runs (10 atoms): 9 s (32 k-points) and 10 s (147 k-points) on 4 vCPUs (Intel Xeon).", "r²SCAN single point with band energies, 2 runs (10 atoms, 32 k-points): 10 s (bands at 16 k-points) and 23 s (bands at 66 k-points) on 4 vCPUs (Intel Xeon).", "r²SCAN+SOC single point with band energies (10 atoms, 32 k-points, with a search for the band edges over many further k-points): 14 s on 16 vCPUs (Intel Xeon).", "Together these used 7.2 vCPU-minutes."]}}